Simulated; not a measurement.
{"formula": "Gd3Mg3HgIn2", "space_group": "P-62m", "property": "Bader charges", "method": {"name": "r²SCAN, with Bader's analysis of the density", "program": "our DFT code", "known_error": "In our tests on over 100 crystals, our DFT code's and VASP's mean charges of an element differed by 0.01 e in the median, and by about 0.3 e at most, in perchlorates, where our DFT code's match a calculation with all the electrons."}, "notes": ["A Bader charge is not an oxidation state: in a salt it's usually smaller, and in an alloy it also counts how the atoms share the space.", "Our own script averages the atoms' charges, and gives any maximum of the density on a bond between two like atoms of a non-metal or metalloid to those atoms.", "Electrons between the atoms, as in an electride, count as an atom's unless the density has a maximum there.", "The values leave out spin–orbit coupling.", "The remaining notes are on the crystal's structure and ground state.", "r²SCAN can choose the wrong magnetic order in a metal."], "caution": "The crystal's structure or ground state is in some doubt; see the notes after the results.", "structure": {"cell": {"a": 7.554, "c": 4.639}, "sites": [["Gd", "3f", 0.4186, 0, 0], ["Mg", "3g", 0.7614, 0, 0.5], ["Hg", "1a", 0, 0, 0], ["In", "2d", "1/3", "2/3", 0.5]], "relaxed_in": "r²SCAN", "starting_structure": "a calculated one from the Open Quantum Materials Database"}, "values": {"mean_charges_e": {"Gd": 1.35, "Mg": 1.33, "Hg": -3.08, "In": -2.48}, "mean_basin_volumes_Å3": {"Gd": 21.8, "Mg": 8.9, "Hg": 48.7, "In": 44.2}}, "ground_state": {"method": "r²SCAN", "program": "our DFT code", "energy_above_hull_meV_per_atom": 0, "magnetic_order": "antiferromagnetic", "kind_of_order_is_decided_in_this_method": false}, "notes_on_the_results": {"notes": ["The remaining notes are on the crystal's structure and ground state.", "The magnetic order is undecided, since the lowest states are too close to rank with confidence.", "In its magnetic order, a distortion shifts atoms by up to 0.01 Å, which is averaged out in the structure that is given."]}, "run_times": {"this_property": ["Our DFT code, r²SCAN single point with Bader charges (18 atoms, 264 k-points, spin-polarised): 94 s on 16 vCPUs (AMD EPYC)."]}}